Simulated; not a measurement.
{"formula": "Ta6SnSb", "space_group": "Pm-3", "property": "surface energy and work function", "of": {"face": "(2 1 1)", "termination": "2 Ta, with Ta2SnSb at 0.54 Å beneath it as cut"}, "method": {"name": "r²SCAN on a slab", "program": "dft", "known_error": "In our r²SCAN tests, work functions were 0.2 eV too low on average and up to 0.7 (37 faces of 16 crystals), and five elements' mean surface energies within 21% of measurement; compounds' are untested."}, "notes": ["The surface stress is rough: in our test on one face of a metal, it went from 0.8 to 1.9 N/m with the mesh and the thickness.", "The cut breaks 29.3 Ta–Ta (2.63 to 3.23 Å), 11.7 Ta–Sb (2.95 Å) and 11.7 Ta–Sn (2.96 Å) bonds per nm², for the two new faces together.", "The slab is bare and stoichiometric. A learned potential (PET-OMat) chose its cut and starting positions, from which r²SCAN relaxed it. A reconstruction may have been missed, and no other thickness was tried.", "The values leave out spin–orbit coupling."], "structure": {"cell": {"a": 5.282}, "sites": [["Ta", "6f", 0.2511, 0, 0.5], ["Sn", "1a", 0, 0, 0], ["Sb", "1b", 0.5, 0.5, 0.5]], "relaxed_in": "r²SCAN", "starting_structure": "a calculated one from the Open Quantum Materials Database", "slab": {"atoms": 40, "thickness_A": 10.8, "surface_cell": {"a": 7.47, "b": 9.15, "gamma": 90.0}}}, "values": {"surface_energy_J_per_m2": 2.04, "work_function_eV": 3.9, "tensile_surface_stress_averaged_over_directions_N_per_m": 1.7, "outer_atoms_move_out_from_slab_middle_A": {"Ta": -0.28}}, "ground_state": {"method": "r²SCAN", "program": "dft", "energy_above_hull_meV_per_atom": 0, "magnetic_order": "none"}, "run_times": {"this_property": ["The learned potential PET-OMat, first guess at the structure, which DFT may not use (8 atoms): 11 s on 4 vCPUs (AMD EPYC).", "The learned potential PET-OMat, screening and relaxations of candidate slabs, 3 runs (at most 112 atoms): from 54 s (1 face) to 98 s (9 faces) on 16 vCPUs (AMD EPYC), summing to 3.5 min.", "r²SCAN relaxation in a fixed cell, 5 runs (cell with vacuum): from 49 s (24 atoms, 35 k-points, 5 steps) to 3.8 min (48 atoms, 20 k-points, 9 steps) on 16 vCPUs (Intel Xeon), summing to 8.0 min.", "r²SCAN single point, 7 runs: from 33 s (16 atoms, 858 k-points) to 2.8 min (48 atoms, 66 k-points, cell with vacuum) on 16 vCPUs (Intel Xeon), summing to 10 min.", "r²SCAN single point, 3 runs (8 atoms): from 50 s (1,573 k-points) to 2.3 min (1,488 k-points) on 4 vCPUs (Intel Xeon), summing to 4.5 min.", "Together these used 6.1 vCPU-hours.", "These runs were for 5 cuts of its faces together."]}}